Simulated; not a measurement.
{"formula": "C4H6Cl2N2OV", "space_group": "P-1", "property": "effective masses", "method": {"name": "r²SCAN+rVV10 without spin–orbit coupling or phonons, as the bare bands' conductivity masses, averaged over each edge's carriers at 300 K", "program": "The DFT code and BoltzTraP2 26.3.1"}, "notes": ["A carrier's mass is the harmonic mean over directions.", "The distance to the next band is the least at one k-point, among the states within 0.1 eV of the edge.", "A density-of-states mass is that of one band with both spins which would hold as many carriers.", "The moments are held in their order, which a real crystal may have lost at 300 K. Another order, even of nearly the same energy, can halve or double a heavy mass.", "Values are capped at 50 mₑ. A heavier mass is only rough, and the interpolation's noise can make it far too light.", "Coordinates of k are in the reciprocal axes of the conventional cell.", "The remaining notes are on the crystal's structure and ground state.", "Without a U, the gap in r²SCAN+rVV10 of a compound with moments on an open d shell can be several times too narrow.", "r²SCAN+rVV10 can choose the wrong magnetic order, or give one to a crystal that really has none."], "caution": "Some of these results are doubtful; see the notes after them.", "values": {"electron_mass_mₑ": 21, "electron_masses_by_direction_mₑ": {"along a": 8.1, "at 4° from the normal to the ab plane": "over 50", "at 2° from the normal to the ac plane": "over 50"}, "electron_density_of_states_mass_mₑ": 11, "effective_density_of_conduction_states_at_300_K_per_cm3": 8.9e+20, "conduction_bottom_at": "zone-boundary point k = (0, 0, 0.5)", "distance_to_the_next_conduction_band_of_its_spin_eV": 0.0, "distance_to_the_conduction_bottom_of_the_other_spin_eV": 0.1, "hole_mass_mₑ": 14, "hole_masses_by_direction_mₑ": {"at 17° from [10−1]": 8.5, "at 22° from the normal to the ac plane": 12, "at 21° from [101]": "over 50"}, "hole_density_of_states_mass_mₑ": 9.9, "effective_density_of_valence_states_at_300_K_per_cm3": 7.8e+20, "valence_top_at": "near k = (0.28, 0.46, 0.34)", "distance_to_the_next_valence_band_of_its_spin_eV": 0.0, "distance_to_the_valence_top_of_the_other_spin_eV": 1.56}, "structure": {"cell": {"a": 6.653, "b": 7.699, "c": 8.585, "alpha": 87.04, "beta": 70.37, "gamma": 77.51}, "sites": [["V", "2i", 0.1058, 0.0668, 0.1738], ["C", "2i", 0.2333, 0.1492, 0.5859], ["C", "2i", 0.3832, 0.2459, 0.4764], ["C", "2i", 0.3751, 0.3119, 0.9076], ["C", "2i", 0.5077, 0.4172, 0.7917], ["O", "2i", 0.2939, 0.9917, 0.2483], ["N", "2i", 0.1158, 0.0703, 0.6749], ["N", "2i", 0.2667, 0.2285, -0.0006], ["H", "2i", 0.3115, 0.3881, 0.4963], ["H", "2i", 0.4129, 0.2067, 0.3488], ["H", "2i", 0.4028, 0.5125, 0.7381], ["H", "2i", 0.4165, 0.5103, 0.1457], ["H", "2i", 0.3629, 0.6699, 0.3036], ["H", "2i", 0.5383, 0.2157, 0.5001], ["Cl", "2i", 0.0727, 0.679, 0.6564], ["Cl", "2i", 0.2069, 0.8367, 0.967]], "relaxed_in": "r²SCAN+rVV10", "starting_structure": "a measured one from the Crystallography Open Database"}, "ground_state": {"method": "r²SCAN+rVV10", "program": "dft", "energy_above_hull_meV_per_atom": 262, "magnetic_order": "ferromagnetic", "kind_of_order_is_decided_in_this_method": false}, "notes_on_the_results": {"notes": ["Electrons, whose edge lies at the zone-boundary point k = (0, 0, 0.5): 8.09 mₑ along a, 60 at 4° from the normal to the ab plane and 340 at 2° from the normal to the ac plane, with a harmonic mean of 20.9. Their density-of-states mass, that of one band with both spins which would hold as many carriers as all their valleys do, is 10.8 mₑ. At the edge's own wavevector, the next band of its spin lies 0.05 eV higher. Among the states within 0.1 eV of the edge, that vertical distance falls to zero. The other spin's edge lies about 0.10 eV higher.", "Holes, whose edge lies at a point near k = (0.28, 0.46, 0.34): 8.46 mₑ at 17° from [10−1], 12.1 at 22° from the normal to the ac plane and 130 at 21° from [101], with a harmonic mean of 14.4. Their density-of-states mass, that of one band with both spins which would hold as many carriers as all their valleys do, is 9.86 mₑ. At the edge's own wavevector, the next band of its spin lies 0.03 eV lower. Among the states within 0.1 eV of the edge, that vertical distance falls to zero. The other spin's edge lies about 1.56 eV lower.", "HSE06 puts the valence top at zone-boundary point k = (0, 0.5, 0), so the holes' masses may differ from these.", "The gap of these bands, 2.15 eV, is well under HSE06's, 4.10, but HSE06 can overstate the gaps of such compounds, so either may be the nearer.", "The remaining notes are on the crystal's structure and ground state.", "Its volume ends 8% smaller than in the measured structure from which it began. The calculation leaves out thermal and zero-point expansion.", "The magnetic order is undecided, since the lowest states are too close to rank with confidence."], "on_the_method": {"known_error": "We have no test on magnets or on crystals of molecules or on bands as narrow as its electrons' and holes', whose masses depend strongly on the functional, and whose real carriers often hop as small polarons."}}, "run_times": {"this_property": ["r²SCAN+rVV10 single point with band energies, 5 runs (32 atoms, 96 k-points, spin-polarised): from 22 s (bands at 1 k-point) to 63 s (bands at 320 k-points) on 16 vCPUs (AMD EPYC), summing to 4.0 min.", "BoltzTraP2, band interpolation and Boltzmann transport (32 atoms, 8 bands, 341 irreducible k-points): 3 s on 4 vCPUs (Intel Xeon).", "Together these used 64 vCPU-minutes."]}}